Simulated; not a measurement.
{"formula": "K4Au2BiAs", "space_group": "Amm2", "property": "relaxed structure and formation energy", "method": {"name": "r²SCAN+rVV10", "program": "our DFT code"}, "notes": ["A learned potential took the relaxation's first steps, and DFT finished it. No distortion of lower symmetry was looked for, except any that an order of spins or orbitals brings, so the crystal may be unstable against one.", "The values with spin–orbit coupling rest on a further run, with no atom moved. All the others leave it out. In our tests on six compounds, our DFT code and VASP differed by 0.01 eV per atom on average in the coupling's effect on the formation energy.", "The hull is built from a list of measured and predicted phases of these elements, in the same method. Most of those were relaxed by a learned potential and then loosely by DFT, which in a few left the potential's cell as it was.", "In our tests the cohesive energies of 22 transition metals missed by 0.4 eV per atom on average, and a compound carries its elements' errors in proportion.", "Without spin–orbit coupling, which lowers free atoms of Tl, Pb, Bi and Po, the cohesive energy is too high.", "A label such as K1 counts that element's sites, in the structure's order.", "The formation energy is relative to bcc K, fcc Au, rhombohedral Bi and grey As.", "Our list of phases has no other structure of this formula, so none was compared.", "Without spin–orbit coupling, the gap in r²SCAN+rVV10 of a compound of Pb, Bi or Po can be far wider than the real one, as it is in PbTe and Bi₂Te₃.", "With spin–orbit coupling a gap in r²SCAN+rVV10 is usually too narrow, so it needn't be nearer the real one than the gap without."], "structure": {"cell": {"a": 6.43, "b": 10.211, "c": 7.705}, "sites": [["K", "4d", 0, 0.1646, 0], ["K", "4e", 0.5, 0.178, 0.3267], ["Au", "4c", 0.2677, 0, 0.6855], ["Bi", "2a", 0, 0, 0.4093], ["As", "2b", 0.5, 0, 0.9461]], "relaxed_in": "r²SCAN+rVV10", "before_relaxation": {"source": "a calculated one from the Open Quantum Materials Database", "space_group": "Amm2", "cell": {"a": 6.62, "b": 10.446, "c": 7.821}, "sites": [["K", "4d", 0, 0.1676, 0], ["K", "4e", 0.5, 0.1791, 0.3213], ["Au", "4c", 0.2656, 0, 0.6838], ["Bi", "2a", 0, 0, 0.4072], ["As", "2b", 0.5, 0, 0.9403]]}}, "values": {"formation_energy_eV_per_atom": -0.538, "energy_above_hull_meV_per_atom": 8, "cohesive_energy_eV_per_atom": 2.65, "band_gap_eV": 1.23, "gap_is_direct": false, "least_direct_gap_eV": 1.27, "density_g_per_cm3": 5.48, "volume_Å3_per_atom": 31.62, "magnetic_order": "none", "formation_energy_with_spin_orbit_eV_per_atom": -0.524, "band_gap_with_spin_orbit_eV": 1.07, "least_direct_gap_with_spin_orbit_eV": 1.1, "dimensions_of_bonding": 3, "is_polar": true, "nearest_neighbours_Å": {"Au–As": 2.5, "Au–Bi": 2.74, "K–K": 3.36, "K–As": 3.41}, "neighbours": {"K1": "7 K (1 at 3.36 and 6 at 3.83 to 4.23 Å), 4 Au (2 at 3.41 and 2 at 4.09 Å), 2 Bi at 3.50 and 3.57 Å and 2 As at 3.65 Å", "K2": "2 As at 3.41 and 3.45 Å, 4 Au (2 at 3.63 and 2 at 3.77 Å), 7 K at 3.63 to 4.12 Å and 2 Bi at 3.75 Å", "Au": "1 As at 2.50 Å, 1 Bi at 2.74 Å, 1 Au at 2.99 Å and 8 K at 3.41 to 4.09 Å [1 more Au at 3.44 Å]", "Bi": "2 Au at 2.74 Å (78° apart) and 8 K (2 at 3.50, 2 at 3.57 and 4 at 3.75 Å)", "As": "2 Au at 2.50 Å (73° apart) and 8 K (2 at 3.41, 2 at 3.45 and 4 at 3.65 Å)"}, "lowest_mixture_of_other_formulas": [{"formula": "K2AuAs", "space_group": "Cmcm", "share_of_atoms": 0.5, "formation_energy_eV_per_atom": -0.603, "structure_is_by_analogy": true}, {"formula": "K2AuBi", "space_group": "Cmcm", "share_of_atoms": 0.5, "formation_energy_eV_per_atom": -0.488, "structure_is_from": "the Materials Project"}], "energy_above_that_mixture_meV_per_atom": 8}, "notes_on_the_results": {"notes": ["The relaxed crystal is itself among the listed phases, one from OQMD.", "No moments survive from a start with parallel spins.", "The band gap is indirect, from the zone-boundary point k = (0, 1, 0) to Γ. The least direct gap lies at Γ. Here k is in the reciprocal axes of the conventional cell."], "on_the_method": {"known_error": "On compounds with a large volume per atom in our tests, it missed measured formation enthalpies by 0.06 eV per atom and volumes by 1.7% on average. Its competing phases and elements may have used any of our builds. Put on one zero, their energies agreed within 0.13 meV per atom in nine of ten, but about one magnetic run in fifty ended in another state."}}, "run_times": {"relaxation_and_ground_state": ["The learned potential PET-MAD, first guess at the structure, which DFT may not use (8 atoms): 11 s on 4 vCPUs (AMD EPYC).", "Our DFT code, r²SCAN+rVV10 single point, 3 runs (8 atoms): from 10 s (3×3×3 k-mesh) to 19 s (144 k-points) on 4 vCPUs (AMD EPYC), summing to 43 s.", "Our DFT code, r²SCAN+rVV10 relaxation (8 atoms, 36 k-points, 6 steps): 23 s on 4 vCPUs (AMD EPYC).", "Our DFT code, r²SCAN+rVV10 single point with band energies, 2 runs (8 atoms, 36 k-points): 15 s (bands at 56 k-points) and 17 s (bands at 8 k-points) on 4 vCPUs (AMD EPYC).", "Our DFT code, r²SCAN+rVV10+SOC single point with band energies, 2 runs (8 atoms, 3×3×3 k-mesh): 8 s (bands at 10 k-points) and 12 s (with a search for the band edges over many further k-points) on 16 vCPUs (AMD EPYC).", "Together these used 13 vCPU-minutes."]}}